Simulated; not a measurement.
{"formula": "Ag10Si4O13", "space_group": "P-1", "property": "point defect", "of": {"defect": "Ag vacancy", "site": ["Ag", "2i", 0.2131, 0.1654, 0.5626]}, "method": {"name": "HSE06 supercell at one k-point, with the atoms held where r²SCAN left them after a search in PBEsol, and corrected for its size", "program": "VASP 6.6.1, with our DFT code for the band gap and the permittivities, and pydefect 0.10.1 for the correction", "known_error": "This sort of defect wasn't checked systematically, but donors' levels deeper than 0.1 eV were 0.3 eV from measured ones on average, and anion vacancies' 0.5 eV; it binds localised holes less deeply than our study in r²SCAN, by up to 2 eV in the widest gaps."}, "notes": ["Only the nearest neighbours are listed, so longer bonds may be left out.", "The remaining notes are on the crystal's structure and ground state.", "r²SCAN puts Cu's and Ag's filled d levels too high, so such a compound's gap is typically 0.8 to 1.5 eV too narrow, and can close."], "caution": "Some of these results are doubtful; see the notes after them.", "values": {"host_band_gap_eV": 1.63, "stable_charges": [0, -1], "further_charges_may_be_stable": true, "transition_levels": [{"charges": "0/-1", "above_valence_band_eV": null, "below_conduction_band_eV": null}]}, "structure": {"cell": {"a": 7.996, "b": 9.211, "c": 11.367, "alpha": 112.49, "beta": 98.25, "gamma": 101.56}, "sites": [["Ag", "2i", 0.0114, 0.1968, 0.076], ["Ag", "2i", 0.1231, 0.5983, 0.1341], ["Ag", "2i", 0.1678, 0.7192, 0.4202], ["Ag", "2i", 0.1539, 0.4058, 0.4205], ["Ag", "2i", 0.2131, 0.1654, 0.5626], ["Ag", "2i", 0.3208, 0.3695, 0.9295], ["Ag", "2i", 0.3049, 0.0693, 0.0606], ["Ag", "2i", 0.3836, 0.7673, 0.0431], ["Ag", "2i", 0.4269, 0.8691, 0.3282], ["Ag", "2i", 0.4297, 0.267, 0.4076], ["Si", "2i", 0.0716, 0.966, 0.2499], ["Si", "2i", 0.2159, 0.577, 0.7451], ["Si", "2i", 0.2637, 0.9106, 0.7344], ["Si", "2i", 0.4464, 0.5118, 0.2511], ["O", "2i", 0.0158, 0.791, 0.1226], ["O", "2i", 0.1093, -0.005, 0.7082], ["O", "2i", 0.1154, 0.4093, 0.6166], ["O", "2i", 0.1572, 0.7287, 0.7216], ["O", "2i", 0.1691, 0.5797, 0.8793], ["O", "2i", 0.1768, 0.1185, 0.2231], ["O", "2i", 0.1893, 0.9588, 0.376], ["O", "2i", 0.2745, 0.4215, 0.1271], ["O", "2i", 0.3675, 0.8872, 0.6208], ["O", "2i", 0.3894, 0.5578, 0.3892], ["O", "2i", 0.3914, 0.0143, 0.8809], ["O", "2i", 0.4311, 0.6176, 0.7606], ["O", "2i", 0.4318, 0.3268, 0.7556]], "relaxed_in": "r²SCAN", "starting_structure": "a measured one from the Crystallography Open Database"}, "ground_state": {"method": "r²SCAN", "program": "our DFT code", "energy_above_hull_meV_per_atom": 23, "magnetic_order": "none"}, "notes_on_the_results": {"notes": ["Charges from +1 to −1 were calculated, in a supercell of 108 atoms whose images lie 10.9 Å apart. There, at one mean-value k-point, away from Γ, VASP relaxed 16 defect structures with PBEsol, and then, with r²SCAN, the best at each charge that the defect held. A relaxation stops, often at its first step in the second functional, once it is predicted to gain under 4 meV more in the first or 8 meV in the second, and that gain is counted. One that runs out of steps may have up to 50 meV left. The size correction (after Kumagai and Oba) uses a static permittivity of 9.8 to 15.2 by axis. Of three sites it is on the one that is lowest at a charge of −1, by 0.28 and 0.62 eV in PBEsol. Its other charges were started only there, and on another site its levels may differ. Of the ten sites that Ag has, only three were calculated.", "VASP then ran HSE06 on two of the defect's structures and on the perfect cell, with the atoms held. Those are the states that were stable in r²SCAN or might become so, and the hybrid hasn't tested any other charge. The valence-band top is the perfect cell's highest level, moved by r²SCAN's step from its k-point to the true top, and the gap of 1.6 eV is HSE06's by our DFT code.", "As the Fermi level rises through the gap, the defect's charge goes from 0 to −1. (0/−1) isn't settled: at a charge of 0, the study in r²SCAN, with self-interaction taken out, traps its hole, and the hybrid binds it less than that study does, and by under 0.6 eV if at all, on a structure from that study. It isn't known whether the defect can turn positive.", "Counting from the valence-band top, the study from r²SCAN's energies, in the same gap, has (0/−1) at 0.82 eV. That study's energy at a charge of 0 isn't plain r²SCAN's, whose self-interaction tends to spread a carrier. The trapped hole's energy is taken from its orbital, as calculated in the same structure without that carrier.", "At a charge of −1, one Ag atom nearby moves 2.3 Å, to lie between two empty sites, and then has 2 O at 2.13 to 2.16 Å.", "With self-interaction taken out, the study in r²SCAN traps a hole 0.82 eV from the valence-band top, at a charge of 0. Methods can differ by half an eV or more on such a carrier, even on one structure.", "These further numbers aren't settled. A state at a charge of 0 isn't counted, since a carrier is bound less than in r²SCAN with its self-interaction taken out. If it is counted, then by HSE06's own states, at 0 and −1, (0/−1) lies 0.50 eV above the valence-band top.", "No starting structure put a second hole into the first one's distortion, so a state with two may lie lower than any here, which would deepen its level or add one.", "The remaining notes are on the crystal's structure and ground state.", "The crystal's relaxation moved far from the starting structure."]}, "run_times": {"this_property": ["Our DFT code, r²SCAN single point (54 atoms, 18 k-points): 15 s on 16 vCPUs (AMD EPYC).", "Our DFT code, HSE06 single point with band energies (54 atoms, 12 k-points, bands at 1 k-point): 7.5 min on 32 vCPUs (AMD EPYC).", "Our DFT code, r²SCAN single point with band energies (54 atoms, 36 k-points, bands at 4 k-points): 28 s on 16 vCPUs (AMD EPYC).", "Our DFT code, r²SCAN DFPT Γ-point phonons, permittivity and Born charges with their ground state (54 atoms, 60 k-points, further k-points of its own for the field's response): 61 min on 16 vCPUs (AMD EPYC).", "pydefect, finite-size charge corrections, 22 runs: 2 to 4 s each on 4 vCPUs (Intel Xeon), summing to 48 s.", "Its runs, timed or not, include those on the perfect crystal, and the semilocal search for the defect's structures."]}}